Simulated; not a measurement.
{"formula": "Cu2SnS2", "space_group": "Pm", "property": "elastic stiffness", "method": {"name": "r²SCAN, from the stresses under strains of about 1% with the atoms relaxed, at 0 K", "program": "dft", "known_error": "In our tests of r²SCAN on semiconductors and insulators without moments, the bulk modulus was typically 6% from the measured one (167 crystals), and the shear modulus 4%, mostly too high (57)."}, "notes": ["The constants are the independent ones, in Voigt's notation, with x along a and y in the plane of a and b.", "The first three moduli are a polycrystal's, as Hill's means of Reuss's and Voigt's bounds, and they give the sound speeds and the Debye temperature. The hydrostatic bulk modulus is a single crystal's, in the limit of zero pressure. The minimum conductivity is Cahill's estimate of what vibrations alone would carry in the same solid fully disordered, at high temperature, and isn't the crystal's.", "An elastically stable crystal can still have unstable vibrations.", "The values leave out spin–orbit coupling.", "The remaining notes are on the crystal's structure and ground state.", "r²SCAN puts Cu's and Ag's filled d levels too high, so such a compound's gap is typically 0.6 to 1.1 eV too narrow, and can close."], "structure": {"cell": {"a": 4.289, "b": 3.869, "c": 6.351, "beta": 109.23}, "sites": [["Cu", "1a", 0, 0, 0], ["Cu", "1b", 0.359, 0.5, 0.9006], ["Sn", "1a", 0.6546, 0, 0.4091], ["S", "1a", 0.4754, 0, 0.7646], ["S", "1b", 0.2089, 0.5, 0.2111]], "relaxed_in": "r²SCAN", "starting_structure": "a calculated one from the Alexandria database"}, "values": {"bulk_modulus_GPa": 40.8, "shear_modulus_GPa": 13.0, "young_modulus_GPa": 35.4, "poisson_ratio": 0.36, "elastically_stable": true, "elastic_constants_GPa": {"C11": 36.9, "C12": 32.4, "C13": 30.4, "C22": 105, "C23": 41.9, "C33": 61.3, "C44": 10.8, "C55": 20.5, "C66": 9.6, "C15": 0.0, "C25": -2.4, "C35": -4.5, "C46": -3.2}, "density_g_per_cm3": 5.17, "hydrostatic_bulk_modulus_GPa": 35.7, "bulk_modulus_bounds_GPa": [35.7, 45.8], "shear_modulus_bounds_GPa": [11.3, 14.7], "universal_anisotropy_index": 1.8, "bulk_over_shear_modulus": 3.12, "young_moduli_along_x_y_z_GPa": [19.8, 70.1, 32.4], "linear_compressibilities_along_x_y_z_per_TPa": [22.6, 0.69, 4.71], "longitudinal_sound_speed_km_per_s": 3.35, "transverse_sound_speed_km_per_s": 1.59, "mean_sound_speed_km_per_s": 1.79, "debye_temperature_K": 196, "minimum_lattice_thermal_conductivity_W_per_m_K": 0.49}, "ground_state": {"method": "r²SCAN", "program": "dft", "energy_above_hull_meV_per_atom": 108, "magnetic_order": "none"}, "run_times": {"this_property": ["r²SCAN relaxation in a fixed cell for the elastic constants, 9 runs (5 atoms, 490 k-points): from 9 s (1 step) to 31 s (6 steps) on 16 vCPUs (AMD EPYC), summing to 2.9 min."]}}